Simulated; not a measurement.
{"formula": "Sn4O(PO4)2", "space_group": "P2_1/c", "property": "Bader charges", "method": {"name": "r²SCAN, with Bader's analysis of the density", "program": "our DFT code", "known_error": "In our tests on over 100 crystals, our DFT code's and VASP's mean charges of an element differed by 0.01 e in the median, and by about 0.3 e at most, in perchlorates, where our DFT code's match a calculation with all the electrons."}, "notes": ["Sites are numbered by element in the order of the structure's list, and are given only where an element's atoms differ by 0.05 e or more.", "A Bader charge is not an oxidation state: in a salt it's usually smaller, and in an alloy it also counts how the atoms share the space.", "Our own script averages the atoms' charges, and gives any maximum of the density on a bond between two like atoms of a non-metal or metalloid to those atoms.", "The values leave out spin–orbit coupling.", "The remaining notes are on the crystal's structure and ground state.", "The gap in r²SCAN is typically 20 to 30% too narrow, by our tests."], "values": {"mean_charges_e": {"Sn": 1.46, "P": 3.87, "O": -1.51}, "charges_of_unlike_sites_e": {"O1": -1.53, "O2": -1.53, "O3": -1.33, "O4": -1.53, "O5": -1.53, "O6": -1.53, "O7": -1.54, "O8": -1.55, "O9": -1.54}, "mean_basin_volumes_Å3": {"Sn": 24.5, "P": 2.8, "O": 15.6}}, "structure": {"cell": {"a": 7.432, "b": 9.544, "c": 14.729, "beta": 110.93}, "sites": [["Sn", "4e", 0.1021, 0.178, 0.3992], ["Sn", "4e", 0.166, 0.1228, 0.6712], ["Sn", "4e", 0.3455, 0.0222, 0.1187], ["Sn", "4e", 0.3566, 0.6647, 0.9048], ["P", "4e", 0.0718, 0.5735, 0.3375], ["P", "4e", 0.4044, 0.6611, 0.146], ["O", "4e", 0.02, 0.188, 0.2429], ["O", "4e", 0.0832, 0.5159, 0.6447], ["O", "4e", 0.1151, 0.5402, 0.8846], ["O", "4e", 0.1876, 0.6578, 0.4289], ["O", "4e", 0.1934, 0.6101, 0.1239], ["O", "4e", 0.206, 0.0225, 0.8063], ["O", "4e", 0.4214, 0.6831, 0.6697], ["O", "4e", 0.4639, 0.0749, 0.269], ["O", "4e", 0.4638, 0.6265, 0.0582]], "relaxed_in": "r²SCAN", "starting_structure": "a calculated one from the Materials Project"}, "ground_state": {"method": "r²SCAN", "program": "our DFT code", "energy_above_hull_meV_per_atom": 2, "magnetic_order": "none"}, "run_times": {"this_property": ["Our DFT code, r²SCAN single point with Bader charges (60 atoms, 40 k-points): 63 s on 16 vCPUs (AMD EPYC)."]}}